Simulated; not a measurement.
{"series": "Added F atoms in amorphous InGaZnO₄", "what_changes": "its density, by the room that its melt was given", "about": "These values are gathered from the members' own records, and the series may have further members that aren't given here. A pair of members is compared in the methods that have both. The methods disagree on it if two put it in opposite orders, each by more than any stated margin, and it's otherwise too close to tell if one is within that margin. Signs are counted likewise. A percentage is null where the mean size is within the margin. Agreement between methods doesn't show that they're right.", "quantities": [{"quantity": "the mean over sites of the barrier of the lowest hop found at charge −1 (F moves to another place), in eV", "methods_and_checks": ["Plane-wave PAW DFT in our DFT code, in periodic amorphous cells of about 72 metal atoms that a learned potential quenched and r²SCAN relaxed. r²SCAN found the structures, and the hybrids are single points there. DD-PBE0 has 1/ε∞ of exact exchange, and HISS is a double range-separated hybrid. Each site is an O that was chosen at random, apart from its cell's others. \"HSE06, relaxed\" is no single point, but has each structure converged again in HSE06. At each charge DFT relaxed starting structures about the site. Where a first round of those gave a form of the wanted sort, with an even number of electrons, a learned potential proposed more. The lowest form of that sort was taken, which needn't be the lowest in the cell. Where hops were searched, it then settled, step by step, into any lower minimum that it reaches with its charge kept, either over less than 0.2 eV or, if that minimum is no hop away, by a way no higher than its lowest hop. The film wasn't annealed about it. Only the ion F⁻ was searched, between the film's atoms or in the place of an O that it pushes out. The first starts lay within about 3.5 Å of the chosen O, and were followed wherever they relaxed to. A hop moves the defect by over 1.5 Å, or changes which anions are bonded to each other. It keeps its charge all the way, and in r²SCAN has a barrier back of at least 0.15 eV. Ways on which the charge leaves for a band weren't aimed at, and don't count. A move of under 2.5 Å counts only if the ion both loses a metal and gains one. Changing places with an O was hardly searched. A hop may only cross the void that it's in, and leaving that can take several times as much, so the lowest doesn't show how mobile it is. A hop's barrier is r²SCAN's highest saddle over the start, with no zero-point energy or correction for images. Where it has several, those within 0.1 eV of that one were tested too, and some lower ones, as where its prefactor is large. Its rate adds the waiting time over any of them that lengthens the wait by a quarter or more in some method. An untested one may still be the slowest. A rate is along that one way, and counts no time in any minimum but the start. A hop's end may fall further. A single hop may be undone, so these aren't the activation energies of diffusion. A hop is a site's lowest of its sort in r²SCAN, even where the defect would sooner ionise. A site has no value where none of that sort was converged, and may have none where its search suggests a lower one, so those that have one needn't be typical. Nor has it one in a method in which the hop is shallow, with a filled level at its start or a counted saddle over the conduction edge or within 0.3 eV of it. Of a site's hops that end with the same sort of bonds among anions, only the lowest counts, and none does where a lower way was left unjoined. Two sites that lead to one form and hop count once. The methods share their sites, so they can agree on a difference that is only the sites' scatter. At 14 sites of seven such defects in two compositions, r²SCAN's search was repeated with about twice the starts and paths. Two, of F and Cl in an O's place, found lower starts and hadn't ended. Of the others' 14 lowest barriers, eight stayed within 0.05 eV, and six fell, by 3 to 23%, so a lower hop is often missed. Converged again in cells four times as large, in r²SCAN at the lower cutoff, 13 barriers moved by 0.06 eV (root mean square; 4% of their mean), and one of them by about 20%. Another, which moves 26 atoms, didn't converge there. At the same structures, 94 r²SCAN barriers, none of them O₂'s, differed in VASP by 0.05 eV (root mean square; 4% of their mean), and the oxide ion's by 9%. Against the RPA at the same structures, 131 barriers of F, Cl, N₂ and the oxide ion differed by 8% in r²SCAN, 4% in HSE06, 5% in DD-PBE0 and 14% in HISS (root mean squares, over their mean of 1.3 eV). These defects' prefactors weren't tested, and nor was the harmonic approximation. We know of no measured barrier or rate that is surely this defect's, so these values are unchecked."], "members": [{"member": "5.84 g/cm³, cooled at 10 K/ps", "note": "Over 25 of 32 sites, with a standard error of about 0.08.", "r²SCAN": 0.97, "HSE06": 1.01, "DD-PBE0": 1.02, "HISS": 1.09, "HSE06, relaxed": 1.01}, {"member": "5.53 g/cm³, cooled at 10 K/ps", "note": "Over 14 of 16 sites, with a standard error of about 0.13.", "r²SCAN": 1.14, "HSE06": 1.14, "DD-PBE0": 1.15, "HISS": 1.18, "HSE06, relaxed": 1.15}, {"member": "5.24 g/cm³, cooled at 10 K/ps", "note": "Over 13 of 16 sites, with a standard error of about 0.13.", "r²SCAN": 0.9, "HSE06": 0.89, "DD-PBE0": 0.91, "HISS": 0.96, "HSE06, relaxed": 0.89}, {"member": "4.75 g/cm³, cooled at 10 K/ps", "note": "Over 12 of 16 sites, with a standard error of about 0.13.", "r²SCAN": 0.83, "HSE06": 0.8, "DD-PBE0": 0.82, "HISS": 0.84, "HSE06, relaxed": 0.8}], "agreement": {"margin": 0.19, "all methods": {"on_each_member's_sign": {"agree": 4, "disagree": 0}, "on_each_pair's_order": {"agree": 2, "disagree": 0, "too_close_to_tell": 4}}, "HSE06 against r²SCAN": {"on_each_member's_sign": {"agree": 4, "disagree": 0}, "on_each_pair's_order": {"agree": 2, "disagree": 0, "too_close_to_tell": 4}, "mean_difference": 0.0, "mean_absolute_difference_as_percent_of_the_mean_size": 2.1, "mean_absolute_difference_in_changes_between_members_as_percent_of_their_mean_size": null}, "DD-PBE0 against r²SCAN": {"on_each_member's_sign": {"agree": 4, "disagree": 0}, "on_each_pair's_order": {"agree": 2, "disagree": 0, "too_close_to_tell": 4}, "mean_difference": 0.015, "mean_absolute_difference_as_percent_of_the_mean_size": 2.1, "mean_absolute_difference_in_changes_between_members_as_percent_of_their_mean_size": null}, "HISS against r²SCAN": {"on_each_member's_sign": {"agree": 4, "disagree": 0}, "on_each_pair's_order": {"agree": 2, "disagree": 0, "too_close_to_tell": 4}, "mean_difference": 0.0575, "mean_absolute_difference_as_percent_of_the_mean_size": 6.0, "mean_absolute_difference_in_changes_between_members_as_percent_of_their_mean_size": null}, "HSE06, relaxed against r²SCAN": {"on_each_member's_sign": {"agree": 4, "disagree": 0}, "on_each_pair's_order": {"agree": 2, "disagree": 0, "too_close_to_tell": 4}, "mean_difference": 0.0025, "mean_absolute_difference_as_percent_of_the_mean_size": 2.3, "mean_absolute_difference_in_changes_between_members_as_percent_of_their_mean_size": null}}}, {"quantity": "the mean over sites of log10 of the rate per second of the lowest hop found at charge −1 (F moves to another place), at 400 °C", "methods_and_checks": ["Plane-wave PAW DFT in our DFT code, in periodic amorphous cells of about 72 metal atoms that a learned potential quenched and r²SCAN relaxed. r²SCAN found the structures, and the hybrids are single points there. DD-PBE0 has 1/ε∞ of exact exchange, and HISS is a double range-separated hybrid. Each site is an O that was chosen at random, apart from its cell's others. \"HSE06, relaxed\" is no single point, but has each structure converged again in HSE06. At each charge DFT relaxed starting structures about the site. Where a first round of those gave a form of the wanted sort, with an even number of electrons, a learned potential proposed more. The lowest form of that sort was taken, which needn't be the lowest in the cell. Where hops were searched, it then settled, step by step, into any lower minimum that it reaches with its charge kept, either over less than 0.2 eV or, if that minimum is no hop away, by a way no higher than its lowest hop. The film wasn't annealed about it. Only the ion F⁻ was searched, between the film's atoms or in the place of an O that it pushes out. The first starts lay within about 3.5 Å of the chosen O, and were followed wherever they relaxed to. A hop moves the defect by over 1.5 Å, or changes which anions are bonded to each other. It keeps its charge all the way, and in r²SCAN has a barrier back of at least 0.15 eV. Ways on which the charge leaves for a band weren't aimed at, and don't count. A move of under 2.5 Å counts only if the ion both loses a metal and gains one. Changing places with an O was hardly searched. A hop may only cross the void that it's in, and leaving that can take several times as much, so the lowest doesn't show how mobile it is. A hop's barrier is r²SCAN's highest saddle over the start, with no zero-point energy or correction for images. Where it has several, those within 0.1 eV of that one were tested too, and some lower ones, as where its prefactor is large. Its rate adds the waiting time over any of them that lengthens the wait by a quarter or more in some method. An untested one may still be the slowest. A rate is along that one way, and counts no time in any minimum but the start. A hop's end may fall further. A single hop may be undone, so these aren't the activation energies of diffusion. A hop is a site's lowest of its sort in r²SCAN, even where the defect would sooner ionise. A site has no value where none of that sort was converged, and may have none where its search suggests a lower one, so those that have one needn't be typical. Nor has it one in a method in which the hop is shallow, with a filled level at its start or a counted saddle over the conduction edge or within 0.3 eV of it. Of a site's hops that end with the same sort of bonds among anions, only the lowest counts, and none does where a lower way was left unjoined. Rates are from harmonic transition-state theory with quantum modes and no thermal expansion, times Skodje and Truhlar's tunnelling factor for a parabolic barrier. A prefactor is one saddle's rate divided by exp(−barrier/kT), so it includes the zero-point energy, which the barrier leaves out. Every method's rate has r²SCAN's prefactor, in which any other mode within 15 cm⁻¹ of zero counts as 15. Two sites that lead to one form and hop count once. The methods share their sites, so they can agree on a difference that is only the sites' scatter. At 14 sites of seven such defects in two compositions, r²SCAN's search was repeated with about twice the starts and paths. Two, of F and Cl in an O's place, found lower starts and hadn't ended. Of the others' 14 lowest barriers, eight stayed within 0.05 eV, and six fell, by 3 to 23%, so a lower hop is often missed. Converged again in cells four times as large, in r²SCAN at the lower cutoff, 13 barriers moved by 0.06 eV (root mean square; 4% of their mean), and one of them by about 20%. Another, which moves 26 atoms, didn't converge there. At the same structures, 94 r²SCAN barriers, none of them O₂'s, differed in VASP by 0.05 eV (root mean square; 4% of their mean), and the oxide ion's by 9%. Against the RPA at the same structures, 131 barriers of F, Cl, N₂ and the oxide ion differed by 8% in r²SCAN, 4% in HSE06, 5% in DD-PBE0 and 14% in HISS (root mean squares, over their mean of 1.3 eV). These defects' prefactors weren't tested, and nor was the harmonic approximation. We know of no measured barrier or rate that is surely this defect's, so these values are unchecked."], "members": [{"member": "5.84 g/cm³, cooled at 10 K/ps", "note": "Over 24 of 32 sites, with a standard error of about 0.62.", "r²SCAN": 5.6, "HSE06": 5.2, "DD-PBE0": 5.1, "HISS": 4.6, "HSE06, relaxed": 5.2}, {"member": "5.53 g/cm³, cooled at 10 K/ps", "note": "Over 13 of 16 sites, with a standard error of about 0.99.", "r²SCAN": 4.7, "HSE06": 4.6, "DD-PBE0": 4.5, "HISS": 4.3, "HSE06, relaxed": 4.6}, {"member": "5.24 g/cm³, cooled at 10 K/ps", "note": "Over 13 of 16 sites, with a standard error of about 0.98.", "r²SCAN": 5.8, "HSE06": 5.9, "DD-PBE0": 5.8, "HISS": 5.4, "HSE06, relaxed": 5.9}, {"member": "4.75 g/cm³, cooled at 10 K/ps", "note": "Over 12 of 16 sites, with a standard error of about 0.92. At 1 of the 16 sites the hop is too fast for the theory in some method, and the mean takes its formula's rate all the same, up to kT/h.", "r²SCAN": 6.5, "HSE06": 6.6, "DD-PBE0": 6.5, "HISS": 6.4, "HSE06, relaxed": 6.6}], "agreement": {"margin": 1.4, "all methods": {"on_each_member's_sign": {"agree": 4, "disagree": 0}, "on_each_pair's_order": {"agree": 1, "disagree": 0, "too_close_to_tell": 5}}, "HSE06 against r²SCAN": {"on_each_member's_sign": {"agree": 4, "disagree": 0}, "on_each_pair's_order": {"agree": 1, "disagree": 0, "too_close_to_tell": 5}, "mean_difference": -0.075, "mean_absolute_difference_as_percent_of_the_mean_size": 3.1, "mean_absolute_difference_in_changes_between_members_as_percent_of_their_mean_size": null}, "DD-PBE0 against r²SCAN": {"on_each_member's_sign": {"agree": 4, "disagree": 0}, "on_each_pair's_order": {"agree": 1, "disagree": 0, "too_close_to_tell": 5}, "mean_difference": -0.175, "mean_absolute_difference_as_percent_of_the_mean_size": 3.1, "mean_absolute_difference_in_changes_between_members_as_percent_of_their_mean_size": null}, "HISS against r²SCAN": {"on_each_member's_sign": {"agree": 4, "disagree": 0}, "on_each_pair's_order": {"agree": 1, "disagree": 0, "too_close_to_tell": 5}, "mean_difference": -0.475, "mean_absolute_difference_as_percent_of_the_mean_size": 8.4, "mean_absolute_difference_in_changes_between_members_as_percent_of_their_mean_size": null}, "HSE06, relaxed against r²SCAN": {"on_each_member's_sign": {"agree": 4, "disagree": 0}, "on_each_pair's_order": {"agree": 1, "disagree": 0, "too_close_to_tell": 5}, "mean_difference": -0.075, "mean_absolute_difference_as_percent_of_the_mean_size": 3.1, "mean_absolute_difference_in_changes_between_members_as_percent_of_their_mean_size": null}}}, {"quantity": "the mean over sites of the formation energy at charge −1, in eV", "methods_and_checks": ["Plane-wave PAW DFT in our DFT code, in periodic amorphous cells of about 72 metal atoms that a learned potential quenched and r²SCAN relaxed. r²SCAN found the structures, and the hybrids are single points there. DD-PBE0 has 1/ε∞ of exact exchange, and HISS is a double range-separated hybrid. Each site is an O that was chosen at random, apart from its cell's others. \"HSE06, relaxed\" is no single point, but has each structure converged again in HSE06. At each charge DFT relaxed starting structures about the site. Where a first round of those gave a form of the wanted sort, with an even number of electrons, a learned potential proposed more. The lowest form of that sort was taken, which needn't be the lowest in the cell. Where hops were searched, it then settled, step by step, into any lower minimum that it reaches with its charge kept, either over less than 0.2 eV or, if that minimum is no hop away, by a way no higher than its lowest hop. The film wasn't annealed about it. Only the ion F⁻ was searched, between the film's atoms or in the place of an O that it pushes out. The first starts lay within about 3.5 Å of the chosen O, and were followed wherever they relaxed to. A formation energy has the Fermi level at the same method's conduction edge, counts F from ½F₂ at rest, and has Kumagai and Oba's correction for a charge's images. A site that has no such form, as one that traps nothing, has no value. Two sites that lead to one form count once. The methods share their sites, so they can agree on a difference that is only the sites' scatter. At 30 sites of ten such defects in three compositions, r²SCAN's search was repeated with up to twice the starts and other random shakes. Of their 55 forms, 51 kept their energy within 0.05 eV. The other four differed by 0.3 to 0.5 eV (20 to 35% of r²SCAN's mean gap), two each way, so a search can miss a lower form. In cells four times as large, relaxed again in r²SCAN at the lower cutoff and with no new search, 55 formation energies moved by 0.13 eV, and 39 levels by 0.12 (root mean squares; both about 9% of that gap). Those of charged added O, of two holes and of two trapped electrons moved by up to 0.5. At the same structures, 16 r²SCAN levels differed in VASP by 0.04 eV, and 47 formation energies by 0.08 (root mean squares; 3 and 6% of that gap). No energy or level of this defect in an amorphous film was compared with a measurement, so those and their trends with composition are unchecked. In crystals, the enthalpies of making ZnF₂ and GaF₃ from their metals' oxides and F₂, with O₂ given off, were compared with measured ones, at 298 K and with r²SCAN's harmonic modes. HSE06's were 2.5% off (0.05 eV for each F; a root mean square), within our bar of 0.2 eV, r²SCAN's and DD-PBE0's 3%, and HISS's 6%. HSE06's gap of amorphous InGaZnO₄ is 21% under measured ones, and DD-PBE0's and HISS's are 8 to 9% over."], "members": [{"member": "5.84 g/cm³, cooled at 10 K/ps", "note": "Over 25 of 32 sites, with a standard error of about 0.05. Hops were searched at 30 sites, which lets a form settle lower.", "r²SCAN": -3.17, "HSE06": -3.16, "DD-PBE0": -3.61, "HISS": -3.82, "HSE06, relaxed": -3.19}, {"member": "5.53 g/cm³, cooled at 10 K/ps", "note": "Over 14 of 16 sites, with a standard error of about 0.08. Hops were searched at 15 sites, which lets a form settle lower.", "r²SCAN": -3.41, "HSE06": -3.39, "DD-PBE0": -3.9, "HISS": -3.99, "HSE06, relaxed": -3.41}, {"member": "5.24 g/cm³, cooled at 10 K/ps", "note": "Over 14 of 16 sites, with a standard error of about 0.07. Hops were searched at 16 sites, which lets a form settle lower.", "r²SCAN": -3.32, "HSE06": -3.3, "DD-PBE0": -3.87, "HISS": -3.87, "HSE06, relaxed": -3.33}, {"member": "4.75 g/cm³, cooled at 10 K/ps", "note": "Over 12 of 16 sites, with a standard error of about 0.07. Hops were searched at 16 sites, which lets a form settle lower.", "r²SCAN": -3.5, "HSE06": -3.52, "DD-PBE0": -4.22, "HISS": -4.08, "HSE06, relaxed": -3.55}], "agreement": {"margin": 0.12, "all methods": {"on_each_member's_sign": {"agree": 4, "disagree": 0}, "on_each_pair's_order": {"agree": 3, "disagree": 0, "too_close_to_tell": 3}}, "HSE06 against r²SCAN": {"on_each_member's_sign": {"agree": 4, "disagree": 0}, "on_each_pair's_order": {"agree": 4, "disagree": 0, "too_close_to_tell": 2}, "mean_difference": 0.0075, "mean_absolute_difference_as_percent_of_the_mean_size": 0.5, "mean_absolute_difference_in_changes_between_members_as_percent_of_their_mean_size": 12.0}, "DD-PBE0 against r²SCAN": {"on_each_member's_sign": {"agree": 4, "disagree": 0}, "on_each_pair's_order": {"agree": 4, "disagree": 0, "too_close_to_tell": 2}, "mean_difference": -0.55, "mean_absolute_difference_as_percent_of_the_mean_size": 16.4, "mean_absolute_difference_in_changes_between_members_as_percent_of_their_mean_size": 83.3}, "HISS against r²SCAN": {"on_each_member's_sign": {"agree": 4, "disagree": 0}, "on_each_pair's_order": {"agree": 3, "disagree": 0, "too_close_to_tell": 3}, "mean_difference": -0.59, "mean_absolute_difference_as_percent_of_the_mean_size": 17.6, "mean_absolute_difference_in_changes_between_members_as_percent_of_their_mean_size": 27.8}, "HSE06, relaxed against r²SCAN": {"on_each_member's_sign": {"agree": 4, "disagree": 0}, "on_each_pair's_order": {"agree": 4, "disagree": 0, "too_close_to_tell": 2}, "mean_difference": -0.02, "mean_absolute_difference_as_percent_of_the_mean_size": 0.6, "mean_absolute_difference_in_changes_between_members_as_percent_of_their_mean_size": 14.8}}}]}